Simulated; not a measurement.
{"film": "amorphous InGaZnO₄", "defect": "one added H", "method": "Plane-wave PAW DFT in VASP 6.6.1, with the potentials In_d, Ga_d_GW, Zn, O and H, at 450 eV, in a periodic amorphous cell of about 72 metal atoms, made self-consistent at the one k-point (¼, ¼, ¼). Each run begins with a rough one in PBEsol, which in a charged cell gives a BRMIX warning, as it starts from neutral atoms. Every run is a single point at a structure that r²SCAN relaxed in our DFT code, in a cell that a learned potential had quenched. A defect's structure is a minimum from a search about one site. It needn't be the lowest there, nor its charge the stable one. The cell has one defect for about 100 O, and a uniform background cancels any charge. Its O are matched to the perfect film's by the least movement, which also names any vacant site, and a distance from the defect is from the nearest of that site and its H. r²SCAN and LAK are meta-GGAs, and HSE06 is a screened hybrid. A quadrupole coupling, as NMR sees it, is C_Q = eQV_zz/h, where V_zz is the largest principal value in size of the electric field gradient at the nucleus, with the atoms at rest and no spin. η is that tensor's asymmetry, from 0 to 1, and near 1 the sign of C_Q means little. Q is 2.85783 for ²H, −25.58 for ¹⁷O, 772 for ¹¹⁵In, 107 for ⁷¹Ga and 122 for ⁶⁷Zn, in mb (Pyykkö, Mol. Phys. 116, 1328, 2018), the last good to 8%. The cores are frozen, so their polarisation is left out. The atoms described are any H, any hydroxyl's O, the nearest metal to any H on metal and, where electrons are trapped, the nearby metal or pair of metals whose spheres gain most s electrons in r²SCAN. Beside an H, those must also match the metals that hold the electrons in our DFT code. If that leaves no O or no metal, the most changed one is added, which is that within 4 Å whose 1s level the defect moves most, up or down. In, Ga and Zn count as bonded to O within 2.65, 2.35 and 2.5 Å, and to H within 2.45, 2.2 and 2.25, and H to O within 1.3.", "film's_making": "The film is modelled by 8 cubic, periodic and stoichiometric cells of 168 atoms, with no surface and no hydrogen of their own. A learned potential cooled each from a melt, at 10 K/ps from 1,900 to 700 K, at no pressure. r²SCAN relaxed the cells to zero pressure, though a cube keeps a shear stress of about 1 GPa, and aged them: it put a vacancy (neutral, and +2) or a proton at each O, or a hydride beside each metal atom, relaxed, undid that and relaxed again, and kept any form that was over 0.04 eV lower with no O–O or metal–metal bond. A wider search can still find lower ones. A sputtered or ALD film isn't made so, and its structure may differ.", "known_errors": "Against PySCF's r²SCAN with all electrons in 11 small molecules, the gradients at In, Ga and Zn were on average 10 to 12% too small with the usual potentials, and 2 to 4% with semicore ones, which free the next s and p shells. With either they were about 4% too small at O, and 3% too large at H. In four cells of amorphous InGaZnO₄, semicore potentials raised In's by 10%, Ga's by 9% and Zn's by 4%. No value here is corrected for that. In five defects' cells with the usual potentials, a cutoff of 600 eV or four k-points moved an element's in r²SCAN by under 1% on average. No larger cell was tried, and no second code has repeated a film.", "lab_check": "Against seven measured couplings of Zn, Ga and O in crystalline oxides and hydroxides, r²SCAN's median miss was 20%, which misses our bar of 15%, LAK's 20% and HSE06's 18%. r²SCAN's were 20 to 26% too small at three Ga, 43% at the one Zn, and up to 17% too large at three O. With semicore potentials, which we tried afterwards, its median miss was 18%. We found none at In or H, or in a film.", "series": "Quadrupole couplings: added H atoms in amorphous InGaZnO₄", "cell": {"name": "cell 5, site 74", "atoms_with_no_defect": "In24 Ga24 Zn24 O96", "side_Å": 12.84, "film's_density_g/cm³": 5.84}, "charge": "+1", "hydrogen_is": "a hydroxyl", "atoms_within_4_Å_of_the_defect_or_described_below,_by_their_numbers_in_this_cell,_xyz_in_Å": "H 168: 0.00 0.00 0.00; O 74: 0.48 -0.17 -0.86; O 133: -0.89 0.27 1.35; Zn 49: 0.34 1.87 1.31; Zn 50: -0.70 0.79 -2.16; Zn 59: 2.40 0.54 -0.51; In 22: 0.54 -2.32 -0.88; In 10: -2.68 -0.01 0.09; Ga 26: -0.89 -1.47 2.07; O 132: 0.55 -2.32 1.28; O 107: 1.66 2.32 0.00; O 91: -2.00 1.84 -1.01; O 142: -2.25 -0.68 -1.78; O 130: 3.15 -0.46 1.05; O 128: 2.53 -1.87 -1.45; O 127: 1.50 1.26 2.88; O 144: -2.66 -1.67 1.54; O 90: -1.47 -3.18 -0.56; O 108: 0.37 2.35 -2.82; O 141: -1.20 3.02 1.83; Ga 29: -2.38 2.93 0.43; O 139: -0.30 -2.50 -2.92; Ga 45: 1.36 3.25 -1.58; In 5: 2.37 -0.76 2.96; Ga 36: -2.09 -2.41 -2.31", "nuclei": [{"nucleus": "²H of atom 168", "is": "a hydroxyl's H", "neighbours_(and_how_many_O_each_metal_has)": "nearest O at 0.994 and 1.64 Å; its O has Zn at 2.00 Å (5 O), Zn at 2.07 Å (4 O), In at 2.16 Å (6 O)", "C_Q_MHz": {"r²SCAN": 0.2, "LAK": 0.197, "HSE06": 0.201}, "η": {"r²SCAN": 0.03, "LAK": 0.04, "HSE06": 0.04}}, {"nucleus": "¹⁷O of atom 74", "is": "a hydroxyl's O", "neighbours_(and_how_many_O_each_metal_has)": "Zn at 2.00 Å (5 O), Zn at 2.07 Å (4 O), In at 2.16 Å (6 O); H at 0.994 Å", "from_the_defect_Å": 0.99, "in_the_perfect_film": "Zn at 1.93 Å (5 O), Zn at 1.99 Å (4 O), In at 2.09 Å (6 O), Zn at 2.33 Å (5 O)", "moved_from_there_Å": 0.24, "in_the_perfect_film_in_r²SCAN": {"C_Q_MHz": 2.93, "η": 0.36}, "C_Q_MHz": {"r²SCAN": -4.01, "LAK": -4.43, "HSE06": -4.0}, "η": {"r²SCAN": 0.19, "LAK": 0.16, "HSE06": 0.22}}, {"nucleus": "⁶⁷Zn of atom 50", "is": "the most changed metal within 4 Å", "neighbours": "O at 2.00, 2.01, 2.03, 2.03 and 2.17 Å; nearest metal In at 3.04 Å", "from_the_defect_Å": 2.41, "in_the_perfect_film": "O at 1.93, 2.02, 2.04, 2.06 and 2.25 Å; nearest metal In at 3.06 Å", "moved_from_there_Å": 0.12, "in_the_perfect_film_in_r²SCAN": {"C_Q_MHz": -13.2, "η": 0.44}, "C_Q_MHz": {"r²SCAN": 11.0, "LAK": 11.2, "HSE06": 11.1}, "η": {"r²SCAN": 0.86, "LAK": 0.86, "HSE06": 0.88}}], "other_atoms_within_4_Å": {"columns": "the atom (and its neighbours), its distance from the defect in Å, C_Q in MHz in the perfect film in r²SCAN, the same here in r²SCAN, LAK and HSE06, and η here in r²SCAN", "rows": ["O 133 (InGaZn, was InGaZn2) 1.64 -1.75 2.37 2.24 2.53 0.78", "Zn 49 (4 O, was 5 O) 2.30 -31.5 -21.0 -21.3 -21.9 0.77", "Zn 59 (4 O) 2.51 -16.1 15.6 15.8 16.2 0.93", "In 22 (6 O) 2.54 135 148 147 156 0.60", "In 10 (6 O) 2.68 -206 -172 -171 -183 0.71", "Ga 26 (4 O) 2.69 14.9 16.5 16.6 17.4 0.46", "O 132 (In2Ga) 2.70 -4.08 -4.14 -4.00 -4.26 0.72", "O 107 (GaZn2) 2.85 -4.40 -4.54 -4.31 -4.70 0.50", "O 91 (InGaZn2) 2.90 -2.50 -2.86 -2.73 -2.95 0.57", "O 142 (InGaZn) 2.95 4.14 4.37 4.06 4.56 0.64", "O 130 (InZn3) 3.35 -2.42 -2.54 -2.40 -2.69 0.51", "O 128 (InGaZn) 3.46 3.95 3.89 3.71 4.00 0.56", "O 127 (In2GaZn) 3.48 2.10 1.51 1.43 1.63 0.84", "O 144 (In2Ga, was In2Ga2) 3.50 3.21 3.44 3.22 3.60 0.39", "O 90 (In3Ga) 3.54 1.83 2.16 2.04 2.30 0.51", "O 108 (InGaZn) 3.69 -4.53 4.51 4.15 4.74 0.89", "O 141 (GaZn3) 3.73 -2.36 -1.99 -1.86 -2.12 0.69", "Ga 29 (4 O) 3.80 16.8 18.1 18.1 18.8 0.43", "O 139 (In2GaZn) 3.85 -1.72 -1.64 -1.60 -1.68 0.47", "Ga 45 (4 O) 3.87 19.2 20.0 20.3 20.7 0.35", "In 5 (5 O) 3.87 271 265 264 280 0.92", "Ga 36 (5 O) 3.94 -18.1 -18.0 -18.1 -18.7 0.64"]}, "run_times": ["r²SCAN ground state, with core levels and field gradients, in VASP, 2 runs (168 to 169 atoms): 502 to 635 s each on 16 vCPUs (AMD EPYC).", "LAK ground state, with core levels and field gradients, in VASP (169 atoms): 1,200 s on 16 vCPUs (AMD EPYC).", "HSE06 ground state, with core levels and field gradients, in VASP (169 atoms): 2,803 s on 16 vCPUs (Intel Xeon)."]}